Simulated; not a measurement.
{"formula": "TiFeRuIr", "space_group": "F-43m", "property": "Mössbauer parameters", "of": {"nucleus": "99Ru"}, "method": {"name": "r²SCAN", "program": "dft", "known_error": "In our tests its isomer shifts missed 11 measured ones by 0.06 mm/s on average, of a range of 1.9."}, "notes": ["The parameters are for atoms at rest. Velocities are for the γ ray of 89.4 keV.", "The hyperfine field rests on the calculated magnetic order, leaves out its orbital and dipolar parts, which can be as large, and isn't given as a value. In our tests on two oxides, with parallel spins, it was 0.9 and 2.9 times the measured one.", "The isomer shift is against Ru metal, from the density at the nucleus by a straight line that is fitted to the measured shifts of 11 sites. Four of those are complex ions, which we calculated in salts of our own choice.", "The values leave out spin–orbit coupling.", "The remaining notes are on the crystal's structure and ground state.", "r²SCAN puts the magnetic metals Cr, Fe and Co too low in energy beside many of their compounds, so one that has been made can seem unstable, most of all where that element is among its competing phases.", "The magnetic orders were compared without spin–orbit coupling, which is strong on Ru, and can change which is lowest.", "r²SCAN can give a metal moments that are too large, or that the real one lacks, and can choose the wrong order."], "structure": {"cell": {"a": 6.073}, "sites": [["Ti", "4a", 0, 0, 0], ["Fe", "4b", 0.5, 0.5, 0.5], ["Ru", "4c", 0.25, 0.25, 0.25], ["Ir", "4d", 0.75, 0.75, 0.75]], "relaxed_in": "r²SCAN", "starting_structure": "a calculated one from the Alexandria database"}, "values": {"sites": {"Ru": {"isomer_shift_mm_per_s": -0.22, "quadrupole_coupling_mm_per_s": 0, "contact_hyperfine_field_T": null}}}, "ground_state": {"method": "r²SCAN", "program": "dft", "energy_above_hull_meV_per_atom": 4, "magnetic_order": "ferromagnetic"}, "notes_on_the_results": {"notes": ["At Ru the calculation gives a contact hyperfine field of −31.4 T, counted as positive along the crystal's net spin moment.", "By Löwdin's projections, Ru's d orbitals hold 7.50 electrons. These counts move charge from anions to cations, so they compare only between sites with like neighbours, and to about 0.03 electron."]}, "run_times": {"this_property": ["r²SCAN single point with electric field gradients (4 atoms, 26×26×26 k-mesh, spin-polarised): 35 s on 16 vCPUs (AMD EPYC).", "r²SCAN single point with electric field gradients (4 atoms, 19×19×19 k-mesh, spin-polarised): 65 s on 4 vCPUs (Intel Xeon).", "r²SCAN single point (4 atoms, 16×16×16 k-mesh, spin-polarised): 56 s on 4 vCPUs (Intel Xeon).", "Together these used 17 vCPU-minutes."]}}